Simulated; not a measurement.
{"formula": "Ce3Al", "space_group": "P6_3/mmc", "property": "sound speeds, the Debye temperature, and rough estimates of the thermal conductivity", "method": {"name": "Christoffel's equation for sound, starting from the crystal as relaxed in PBEsol", "program": "dft", "in_general": "The elastic constants, from strained cells in the ground state's own method, give the speeds and the Debye temperature. Cahill's model gives the conductivity of a glass, and Slack's formula a rough one for the crystal, with no scattering calculated and the anharmonicity guessed from Poisson's ratio. In our test on 51 measured crystals, with r²SCAN's elastic constants, Slack's was typically off by a factor of 2.6, either way. The ground state's own program gives the stresses. Our own scripts fit the elastic constants to them, and apply the published formulas."}, "structure": {"cell": {"a": 6.551, "c": 5.277}, "sites": [["Ce", "6h", 0.8105, 0.621, 0.25], ["Al", "2c", "1/3", "2/3", 0.25]], "relaxed_in": "PBEsol", "starting_structure": "a measured one from the Crystallography Open Database"}, "values": {"longitudinal_sound_speed_of_a_polycrystal_in_km/s": null, "shear_sound_speed_of_a_polycrystal_in_km/s": null, "Debye_mean_of_the_sound_speeds_in_km/s": null, "highest_sound_speed_in_any_direction_in_km/s": null, "lowest_sound_speed_in_any_direction_in_km/s": null, "acoustic_impedance_of_a_polycrystal_in_MRayl": null, "Debye_temperature_from_the_elastic_constants_in_K": null, "least_lattice_thermal_conductivity_at_300_K_by_Cahill's_model_in_W/(m_K)": null, "lattice_thermal_conductivity_at_300_K_by_Slack's_formula_in_W/(m_K)": null}, "notes_on_the_results": {"notes": ["Sound, from the elastic constants by the DFT code's PBEsol: not settled. The different strains' stresses disagree too much to give reliable elastic constants."]}, "run_times": {"this_calculation": ["PBEsol relaxation in a fixed cell for the elastic constants, 4 runs (8 atoms, 1,573 k-points): from 14 s (4 steps) to 2.5 min (11 steps) on 16 vCPUs (AMD EPYC), summing to 5.3 min.", "PBEsol single point for the elastic constants (8 atoms, 1,573 k-points): 52 s on 4 vCPUs (Intel Xeon).", "Together these used 89 vCPU-minutes."]}}